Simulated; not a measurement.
{"formula": "MgRh2P", "space_group": "Pnma", "property": "optical response and colour of a metal", "method": {"name": "r²SCAN", "program": "dft", "known_error": "In our tests on 21 metals, its reflectance near 633 nm missed the measured one by 4 percentage points in the median, but by 19 to 28 in copper, TiN and AuAl₂, and in an earlier test by 38 in VN."}, "notes": ["The spectrum is that of independent particles, without local fields or spin–orbit coupling. The free electrons' damping isn't calculated, but taken as 0.1 eV. The transitions between bands are smeared by 0.1 eV, and their lifetimes, which would smooth peaks and dips, are left out.", "A reflectance is a flat surface's at normal incidence, and the colour is that of its mirror reflection in daylight. They and ε are means over polarisations. The film is free-standing and has that mean ε, and the sunlight is AM1.5G. The sphere is far smaller than the wavelength, and a value for a range is a mean over photon energy. The dip is the lowest clear local minimum from 390 to 750 nm, and its place is only rough.", "The lowest plasmon is taken as the first energy at which ε₁ rises through zero with an ε₂ under 2, or under 5 if that zero is sharp. The strongest peak of energy loss can lie far higher. Over 8 eV ε₁ often grazes zero, so the plasmon can be many eV wide, and another zero could have counted. Its energy hasn't been tested against measurement."], "structure": {"cell": {"a": 6.1, "b": 6.877, "c": 5.446}, "sites": [["Mg", "4c", 0.0189, 0.25, 0.0737], ["Rh", "8d", 0.1695, 0.5418, 0.3374], ["P", "4c", 0.1163, 0.25, 0.566]], "relaxed_in": "r²SCAN", "starting_structure": "a calculated one from the Open Quantum Materials Database"}, "values": {"unscreened_plasma_energy_of_free_electrons_eV": 3.62, "least_unscreened_plasma_energy_over_polarisations_eV": 2.55, "polarisation_of_plasmon_and_onset": "along b", "lowest_plasmon_eV": 20.42, "interband_onset_eV": null, "reflectance_percent": {"450 nm": 39, "550 nm": 46, "633 nm": 50, "650 nm": 51}, "permittivity_at_633_nm": {"ε1": -0.62, "ε2": 16}, "dip_in_reflectance": {"wavelength_nm": 410, "reflectance_percent": 35}, "interband_ε2": {"0.5 eV": 18, "0.75 eV": 29, "1 eV": 37, "1.25 eV": 30, "1.5 eV": 21, "2 eV": 15, "3 eV": 9.4, "5 eV": 6.6}, "plasmonic_quality_−ε1/ε2_at_633_nm": 0.04, "colour_CIELAB": {"L*": 74, "a*": 0, "b*": 8, "C*": 8}, "sunlight_absorbed_by_an_opaque_piece_percent": 47, "daylight_through_a_10_nm_film_percent": 32, "width_of_hyperbolic_range_eV": 0.05, "absorption_of_a_small_sphere_in_water_um2_per_um3": {"400 to 700 nm": 19, "700 to 1350 nm": 5.9}, "mean_interband_ε2_from_800_to_2500_nm": 29}, "ground_state": {"method": "r²SCAN", "program": "dft", "energy_above_hull_meV_per_atom": 0, "magnetic_order": "none"}, "notes_on_the_results": {"notes": ["The free electrons' plasma energy is 3.62 eV (2.6 along a, 4.2 along b and 3.9 along c). The plasmon is given for light polarised along b, where the crystal conducts best. That polarisation's ε₁ first rises through zero at 0.72 eV, but with an ε₂ of 19 that is too damped to count as a plasmon. The lowest zero that is sharp, or has little loss, is the plasmon at 20.42 eV.", "Up to 8 eV, the mean ε₂ of the transitions between bands has a local peak of 37 at 1.0 eV. For light polarised along b, the ε₂ of the transitions between bands is already over 1 at 0.3 eV, the lowest energy that is looked at, so no onset is given. A clear window, in which it stays under 1 just above the plasmon, is looked for only where the plasmon lies under 5 eV.", "At 633 nm, by axis, ε is 0.40 + 14i along a, −0.45 + 21i along b and −1.8 + 12i along c. Depending on the polarisation, it reflects 47% along a, 55% along b and 48% along c, a contrast of 8 points.", "The absorption of a small sphere of it in water has no strong, clear peak between 0.5 and 5 eV, but rises to 59 μm² per μm³ by 5 eV. The sphere's plasmon needs ε₁ near −3.5 and a small ε₂.", "From 0.53 eV to 0.58 eV the crystal is hyperbolic: ε₁ is negative for one polarisation and positive for another, and in both larger in size than ε₂. The loss matters least at 0.56 eV, where ε is 30 + 27i along a, −24 + 21i along b and −18 + 30i along c. Its lower end is set by the positive ε₁, and just beyond it ε is 23 + 25i along a. Its upper end is set by the negative ε₁, and just beyond it ε is −18 + 20i along b."]}, "run_times": {"this_property": ["r²SCAN single point with independent-particle optics (16 atoms, 280 k-points, 140-point k-mesh for the optics, 211 bands, k·p interpolation between the k-points): 2.9 min on 4 vCPUs (AMD EPYC)."]}}